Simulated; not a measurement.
{"formula": "CeOBr2", "space_group": "P6_3/mmc", "property": "effective masses", "method": {"name": "r²SCAN+rVV10 without spin–orbit coupling or phonons, as the bare bands' conductivity masses, averaged over each edge's carriers at 300 K", "program": "The DFT code and BoltzTraP2 26.3.1"}, "notes": ["A carrier's mass is the harmonic mean over directions.", "The distance to the next band is the least at one k-point, among the states within 0.1 eV of the edge.", "Values are capped at 50 mₑ. A heavier mass is only rough, and the interpolation's noise can make it far too light."], "caution": "Some of these results are doubtful; see the notes after them.", "values": {"electron_mass_mₑ": "over 50", "electron_masses_by_direction_mₑ": {"in the ab plane": 40, "along c": "over 50"}, "electron_density_of_states_mass_mₑ": 46, "effective_density_of_conduction_states_at_300_K_per_cm3": 7.9e+21, "conduction_bottom_at": "M", "distance_to_the_next_conduction_band_eV": 0.0, "hole_mass_mₑ": 1.7, "hole_masses_by_direction_mₑ": {"in the ab plane": 2.0, "along c": 1.3}, "hole_density_of_states_mass_mₑ": 3.5, "effective_density_of_valence_states_at_300_K_per_cm3": 1.7e+20, "valence_top_at": "Γ", "distance_to_the_next_valence_band_eV": 0.0}, "structure": {"cell": {"a": 3.865, "c": 14.518}, "sites": [["Ce", "2b", 0, 0, 0.25], ["O", "2c", "1/3", "2/3", 0.25], ["Br", "4f", "1/3", "2/3", 0.6056]], "relaxed_in": "r²SCAN+rVV10", "starting_structure": "a calculated one, made by putting other elements into a structure from the Materials Project or the Crystallography Open Database and relaxing it with the learned potential PET-OMat"}, "ground_state": {"method": "r²SCAN+rVV10", "program": "dft", "energy_above_hull_meV_per_atom": 5, "magnetic_order": "none"}, "notes_on_the_results": {"notes": ["Electrons, whose edge lies at M: 39.9 mₑ in the ab plane and 170 along c, with a harmonic mean of 53. Their density-of-states mass, with all bands and valleys, is 46.1 mₑ. At the edge's own wavevector, the next band lies 0.01 eV higher. Among the states within 0.1 eV of the edge, that vertical distance falls to zero.", "The conduction band may be cerium's 4f, which r²SCAN misplaces.", "The remaining notes are on the crystal's structure and ground state.", "The crystal lies 5 meV per atom above another structure of this formula, one built by analogy with a form of CeBr₂Cl, in space group P2_1/m.", "At its size, the gap in r²SCAN+rVV10 is typically 20 to 40% too narrow, by our tests, and can be under half the real one."], "on_the_method": {"known_error": "We have no test on bands as narrow as its electrons', whose masses depend strongly on the functional, and whose real carriers often hop as small polarons."}}, "run_times": {"this_property": ["r²SCAN+rVV10 single point with band energies, 5 runs (8 atoms, 72 k-points): from 6 s (bands at 2 k-points) to 14 s (bands at 80 k-points) on 4 vCPUs (Intel Xeon), summing to 51 s.", "r²SCAN+rVV10 single point with band energies, 2 runs (8 atoms, 72 k-points, bands at 320 k-points): 7 to 11 s each on 16 vCPUs (Intel Xeon).", "BoltzTraP2, band interpolation and Boltzmann transport (8 atoms, 20 bands, 209 irreducible k-points): 41 s on 4 vCPUs (AMD EPYC).", "Together these used 11 vCPU-minutes."]}}